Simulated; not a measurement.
{"property": "cleavage", "host": "Ru", "host_structure": "hcp", "plane": "(1 0 -1 4)", "series": ["The cleavage of hcp Ru", "The cleavage of hcp crystals on (1 0 -1 4)"], "definition": "The work of separation is the energy to part the crystal at a cut, per unit area, and so is the sum of the two new faces' energies. The rigid one moves the two sides apart with no atom relaxed, and the traction is its slope with the opening. The cut is the one with the lowest relaxed work that was found in the plane's own cell, and the lowest work also counts any wider cell that was searched. Griffith's toughness is the stress intensity at which a sharp mode-I crack on this plane releases the lowest work, by anisotropic elasticity in plane strain. It is given as a range over the directions of the crack's front. It leaves out lattice trapping and plastic flow, so a ductile metal's real toughness is far higher. The z axis is the plane's normal, so a slab's upper face is (1 0 -1 4).", "method": "r²SCAN in VASP 6.6.1 (a patched build), on 32 atoms that are 15.5 Å thick, in a cell of 2.70 × 10.29 Å, with about 12.5 Å of vacuum once they're apart. The learned potential PET-MAD ranked 4 cuts of the plane's own cell, and searched the lowest for other forms, in 98 relaxations from shakes and bursts of heat. It searched 3 doubled cells likewise, for reconstructions and stepped cuts, in 299 more. r²SCAN then relaxed the starts that are listed, and every value and structure here is DFT's. No atom was added or removed, and a reconstruction of a longer period would be missed. Proposed forms in which a layer peels off, or a whole dense plane of a clean face slides onto other sites, were left out, since in a metastable crystal they begin another phase. The slab's middle, with 8 of its atoms, was held as in the crystal. The rest was relaxed on 48 k-points, and the energy is on 108 k-points, with Methfessel–Paxton smearing of 0.16 eV and, where its faces differ, a dipole correction. A relaxation had that only if the slab has a gap and its two vacuum levels differ by over 1 eV. The closed cell has the same points in the plane, and its cut was opened by lengthening its third vector, with fewer points along that as it opens, which can move the curve's tail by up to 3% of the work. All values are from plane waves to 600 eV and the PAW dataset Ru_sv_GW. Stresses were corrected for the basis's Pulay stress. Moments, parallel on each face, were tried on any d elements among the atoms that lose bonds. A magnetic state is given if it's over 4 meV lower, so where moments are just setting in, a traction can be too high by a few per cent of the peak. PBEsol, RPBE and r²SCAN+rVV10 repeated the key energies, and the traction at r²SCAN's peak, as single points on its structures, strained to their own lattices, but for r²SCAN+rVV10, which is on r²SCAN's. The other functionals had the starting moments of r²SCAN's magnetic states, and tried no others. Bader's charges are from critic2. Neighbours are listed out to 3.22 Å, or to 1.22 times the nearest one's distance if that is more, and gaps are those on the k-mesh. There is no spin–orbit coupling, zero-point motion or temperature.", "known_errors": "The main method missed its check against published measurements, most of them taken from abstracts or at second hand: Griffith's toughness was off by 64% (1.3 MPa√m) at the median of 12 measured planes of metallic crystals, and too low in 9, as plastic flow adds to the real one, and the order was right in 60% of the pairs whose measurements differ by over 30%. The plane of lowest toughness was one that is seen to cleave most readily in 36 of 47 crystals. In a sample of planes, a finer k-mesh or a thicker slab moved the work by under 1%, but by 3% where a face reconstructs deeply. Single points in a second code, our DFT code, on the same structures gave most works within 2%, and all within about 4%. With dispersion a slab still attracts its images: twice the vacuum raised such functionals' works by up to 0.013 J/m², which is 3% of a layered crystal's. A harder search of the wider cells was then added wherever a wider form competes, except in metallic elements, but such a plane may have a still lower one. The traction is that of the cut of the lowest rigid work, and on the learned potential another cut's peak is over 10% lower in 4% of planes.", "doubts": ["Some of these results are doubtful; see the notes after them."], "rigid_work_of_separation_J_per_m2": {"r2SCAN": 6.94, "PBEsol": 7.41, "RPBE": 5.93, "r2SCAN+rVV10": 7.8}, "relaxed_work_of_separation_J_per_m2": {"r2SCAN": 6.56, "PBEsol": 7.03, "RPBE": 5.59, "r2SCAN+rVV10": 7.39}, "agreement_on_the_lowest_work": "The methods span 1.8 J/m², or 27% of their mean size.", "peak_traction_GPa": {"r2SCAN": 41.2, "PBEsol": 43.7, "RPBE": 36.2, "r2SCAN+rVV10": 43.6}, "agreement_on_the_traction": "The methods span 7.5 GPa, or 18% of their mean size.", "opening_at_the_peak_r2SCAN_ang": 0.52, "Griffith_toughness_r2SCAN_MPa_sqrt_m": [1.92, 1.94], "stiffness_along_the_normal_r2SCAN_GPa": 653, "cut": {"bonds_broken_in_the_cell": "12 Ru–Ru of 2.64 Å, 4 Ru–Ru of 2.70 Å", "outermost_atoms": "1 Ru on both faces", "gap_between_its_atomic_planes_ang": 0.65, "bonds_broken_per_nm2": 57.5, "rigid_work_per_broken_bond_r2SCAN_eV": 0.75}, "perfect_crystal_r2SCAN": {"space_group": "P6_3/mmc (194)", "conventional_cell_to_which_the_indices_refer": {"a_ang": 2.704, "c_ang": 4.26, "gamma": 120.0}, "atoms": [{"element": "Ru", "neighbours_ang": "6 Ru at 2.641, 6 Ru at 2.704", "bader_charge_e": 0.0}]}, "rigid_opening_r2SCAN": {"columns": ["opening_ang", "energy_J_per_m2", "traction_GPa", "largest_moment_muB"], "rows": ["0 | 0.0 | -0.04 | –", "0.15 | 0.2 | 24.8 | –", "0.3 | 0.671 | 36.7 | –", "0.45 | 1.256 | 40.8 | –", "0.52 | 1.543 | 41.2 | –", "0.6 | 1.87 | 40.9 | –", "0.8 | 2.66 | 38.2 | –", "1.05 | 3.55 | 33.2 | –", "1.4 | 4.576 | 25.8 | –", "1.9 | 5.608 | 16.2 | –", "2.6 | 6.397 | 7.32 | 0.59", "3.6 | 6.805 | 2.1 | 0.76", "apart | 6.942 | – | 0.82"]}, "starts_on_the_coarser_mesh_r2SCAN": [{"start": "the rigid cut", "work_J_per_m2": 6.56, "ended": "as the one given"}, {"start": "the rigid cut", "cut": {"bonds_broken_in_the_cell": "12 Ru–Ru of 2.64 Å, 4 Ru–Ru of 2.70 Å", "outermost_atoms": "1 Ru on both faces", "gap_between_its_atomic_planes_ang": 0.32}, "work_J_per_m2": 6.6}, {"start": "the rigid cut", "cut": {"bonds_broken_in_the_cell": "12 Ru–Ru of 2.64 Å, 4 Ru–Ru of 2.70 Å", "outermost_atoms": "1 Ru on both faces", "shape": "the sides interlock by 0.32 Å"}, "work_J_per_m2": 6.7}, {"start": "a trial of moments", "cut": {"bonds_broken_in_the_cell": "12 Ru–Ru of 2.64 Å, 4 Ru–Ru of 2.70 Å", "outermost_atoms": "1 Ru on both faces", "gap_between_its_atomic_planes_ang": 0.32}, "work_J_per_m2": 6.6}, {"start": "a shake of the best", "work_J_per_m2": 6.56}], "relaxed_slab_r2SCAN": {"work_function_eV": 4.5, "outermost_atoms_of_either_face": [{"element": "Ru", "depth_ang": 0.0, "moved_outwards_ang": -0.16, "moved_sideways_ang": 0.03, "neighbours_ang": "2 Ru at 2.525, 2 Ru at 2.591, 1 Ru at 2.648, 2 Ru at 2.704", "bader_charge_e": -0.09}, {"element": "Ru", "depth_ang": 0.29, "moved_outwards_ang": -0.12, "moved_sideways_ang": 0.05, "neighbours_ang": "1 Ru at 2.508, 4 Ru at 2.582, 2 Ru at 2.704", "bader_charge_e": -0.05}, {"element": "Ru", "depth_ang": 0.88, "moved_outwards_ang": -0.07, "moved_sideways_ang": 0.07, "neighbours_ang": "1 Ru at 2.561, 4 Ru at 2.592, 4 Ru at 2.705", "bader_charge_e": -0.01}, {"element": "Ru", "depth_ang": 1.14, "moved_outwards_ang": -0.01, "moved_sideways_ang": 0.06, "neighbours_ang": "2 Ru at 2.582, 2 Ru at 2.597, 2 Ru at 2.647, 2 Ru at 2.704, 2 Ru at 2.747", "bader_charge_e": 0.0}, {"element": "Ru", "depth_ang": 1.73, "moved_outwards_ang": 0.05, "moved_sideways_ang": 0.02, "neighbours_ang": "2 Ru at 2.581, 1 Ru at 2.659, 2 Ru at 2.670, 4 Ru at 2.705, 2 Ru at 2.743", "bader_charge_e": -0.04}], "structure": {"cell_ang": [[2.704, 0.0, 0.0], [0.0, 10.291, 0.0], [0.0, 0.0, 27.4]], "atoms_ang": ["Ru -1.352 0.300 6.409", "Ru -2.704 -4.116 6.696", "Ru 0.000 2.329 7.286", "Ru -1.352 -2.089 7.549", "Ru 1.352 4.513 8.136", "Ru 0.000 0.091 8.531", "Ru 2.704 6.671 9.154", "Ru 1.352 2.229 9.497", "Ru 4.056 8.779 10.132", "Ru 2.704 4.353 10.432", "Ru 5.408 10.926 11.110", "Ru 4.056 6.491 11.423", "Ru 6.760 13.060 12.067", "Ru 5.408 8.625 12.390", "Ru 8.113 15.192 13.037", "Ru 6.760 10.757 13.360", "Ru 9.465 17.324 14.006", "Ru 8.113 12.889 14.329", "Ru 10.817 19.456 14.976", "Ru 9.465 15.021 15.299", "Ru 12.169 21.590 15.943", "Ru 10.817 17.155 16.256", "Ru 13.521 23.728 16.934", "Ru 12.169 19.302 17.234", "Ru 14.873 25.852 17.869", "Ru 13.521 21.410 18.212", "Ru 16.225 27.990 18.835", "Ru 14.873 23.568 19.230", "Ru 17.577 30.170 19.817", "Ru 16.225 25.753 20.080", "Ru 18.929 32.198 20.671", "Ru 17.577 27.781 20.957"]}}, "notes_on_the_results": {"doubts": ["A trial of moments didn't converge, so a lower magnetic state may have been missed.", "From either of two starts, a single point for PBEsol's value kept under half the moments of the state that it repeats, so it may be another magnetic state's.", "From either of two starts, a single point for RPBE's value kept under half the moments of the state that it repeats, so it may be another magnetic state's.", "r²SCAN gave the host's atoms at the faces moments of up to 0.82 μB, though the crystal isn't a magnet. It tends to overstate metals' magnetism."]}, "run_times": ["r²SCAN relaxation of the crystal, in VASP (2 atoms): 491 s on 16 vCPUs (AMD EPYC).", "a search of cuts and their faces on the learned potential PET-MAD (32 atoms): 355 s on 16 vCPUs (AMD EPYC).", "r²SCAN relaxation of a slab, in VASP, 4 runs (32 atoms): 5,623 to 9,544 s each on 32 vCPUs (AMD EPYC).", "r²SCAN trial of moments, in VASP (32 atoms): 7,950 s on 32 vCPUs (AMD EPYC).", "r²SCAN relaxation of a slab, from a shake, in VASP (32 atoms): 7,301 s on 32 vCPUs (Intel Xeon).", "r²SCAN single point of a slab, in VASP, 5 runs (32 atoms): 1,422 to 10,053 s each on 32 vCPUs (AMD EPYC, Intel Xeon).", "r²SCAN single point of the closed cell, in VASP (32 atoms): 6,023 s on 32 vCPUs (AMD EPYC).", "r²SCAN single point of a partly opened cut, in VASP, 11 runs (32 atoms): 2,212 to 28,822 s each on 32 vCPUs (AMD EPYC, Intel Xeon).", "PBEsol relaxation of the crystal, in VASP (2 atoms): 73 s on 16 vCPUs (AMD EPYC).", "PBEsol single point of the closed cell, in VASP (32 atoms): 3,206 s on 32 vCPUs (AMD EPYC).", "PBEsol single point of a slab, in VASP, 3 runs (32 atoms): 1,937 to 7,503 s each on 32 vCPUs (AMD EPYC).", "PBEsol single point of a partly opened cut, in VASP (32 atoms): 2,844 s on 32 vCPUs (AMD EPYC).", "RPBE relaxation of the crystal, in VASP (2 atoms): 80 s on 16 vCPUs (AMD EPYC).", "RPBE single point of the closed cell, in VASP (32 atoms): 3,756 s on 32 vCPUs (AMD EPYC).", "RPBE single point of a slab, in VASP, 3 runs (32 atoms): 2,602 to 9,540 s each on 32 vCPUs (AMD EPYC).", "RPBE single point of a partly opened cut, in VASP (32 atoms): 3,154 s on 32 vCPUs (AMD EPYC).", "r²SCAN+rVV10 single point of the closed cell, in VASP (32 atoms): 3,535 s on 32 vCPUs (AMD EPYC).", "r²SCAN+rVV10 single point of a slab, in VASP, 2 runs (32 atoms): 3,043 to 8,122 s each on 32 vCPUs (AMD EPYC).", "r²SCAN+rVV10 single point of a partly opened cut, in VASP (32 atoms): 2,943 s on 32 vCPUs (Intel Xeon).", "a search of faces in a wider cell on the learned potential PET-MAD, 3 runs (64 atoms): 665 to 930 s each on 16 vCPUs (AMD EPYC).", "r²SCAN phonons and stiffness of the unstrained crystal, in VASP (36 atoms): 9,406 s on 32 vCPUs (AMD EPYC)."]}